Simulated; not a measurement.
{"formula": "MgCrO4", "space_group": "Cmcm", "property": "relaxed structure and formation energy", "method": {"name": "r²SCAN", "program": "dft", "known_error": "On oxides and halides in our tests, it missed measured formation enthalpies by 0.07 eV per atom and volumes by 1% on average. Its competing phases and elements may have used any of our builds. Put on one zero, their energies agreed within 0.13 meV per atom in nine of ten, but about one magnetic run in fifty ended in another state."}, "notes": ["A learned potential took the relaxation's first steps, and DFT finished it. No distortion of lower symmetry was looked for, except any that an order of spins or orbitals brings, so the crystal may be unstable against one.", "The hull is built from a list of measured and predicted phases of these elements, in the same method. Most of those were relaxed by a learned potential and then loosely by DFT, which in a few left the potential's cell as it was.", "In our tests the cohesive energies of 22 transition metals missed by 0.4 eV per atom on average, and a compound carries its elements' errors in proportion.", "A label such as O1 counts that element's sites, in the structure's order.", "The formation energy is relative to hcp Mg, antiferromagnetic bcc Cr and O₂ molecules.", "In a chromate or an alkali metal's vanadate, the gap in r²SCAN can be too wide, as four were by 15 to 23% in our tests."], "structure": {"cell": {"a": 5.485, "b": 8.314, "c": 6.345}, "sites": [["Mg", "4a", 0, 0, 0], ["Cr", "4c", 0, 0.3587, 0.25], ["O", "8f", 0, 0.2467, 0.0438], ["O", "8g", 0.2479, 0.973, 0.25]], "relaxed_in": "r²SCAN", "before_relaxation": {"source": "a calculated one from the Materials Project", "space_group": "Cmcm", "cell": {"a": 5.486, "b": 8.328, "c": 6.337}, "sites": [["Mg", "4a", 0, 0, 0], ["Cr", "4c", 0, 0.3586, 0.25], ["O", "8f", 0, 0.2464, 0.0421], ["O", "8g", 0.2476, 0.9733, 0.25]]}}, "values": {"formation_energy_eV_per_atom": -2.278, "energy_above_hull_meV_per_atom": 0, "cohesive_energy_eV_per_atom": 5.04, "band_gap_eV": 2.67, "gap_is_direct": false, "least_direct_gap_eV": 2.76, "density_g_per_cm3": 3.22, "volume_Å3_per_atom": 12.06, "magnetic_order": "none", "dimensions_of_bonding": 3, "is_polar": false, "nearest_neighbours_Å": {"Cr–O": 1.61, "Mg–O": 2.07}, "neighbours": {"Mg": "6 O (2 at 2.07 and 4 at 2.10 Å) [MgO₆ octahedron, angles 81 to 99°]", "Cr": "4 O (2 at 1.61 and 2 at 1.68 Å) [CrO₄ tetrahedron]", "O1": "1 Cr at 1.61 Å and 1 Mg at 2.07 Å", "O2": "1 Cr at 1.68 Å and 2 Mg at 2.10 Å"}, "shortest_distances_of_other_pairs_Å": {"Mg–Mg": 3.17, "Mg–Cr": 3.38, "Cr–Cr": 3.95}, "lowest_mixture_of_other_formulas": [{"formula": "MgCr2O7", "space_group": "R-3", "share_of_atoms": 0.833, "formation_energy_eV_per_atom": -2.04, "structure_is_from": "our own calculations"}, {"formula": "MgO", "space_group": "Fm-3m", "share_of_atoms": 0.167, "formation_energy_eV_per_atom": -2.973, "structure_is_from": "the Materials Project"}], "energy_above_that_mixture_meV_per_atom": -82}, "measured": ["Measured on MgCrO4 (phase not stated): formation enthalpy -2.3 eV/atom.", "Measured on MgCrO4 (phase not stated): formation enthalpy -318.3 kcal/mol, or -2.3 eV/atom.", "Measured on MgCrO4 (phase not stated): formation enthalpy -321.1 kcal/mol, or -2.321 eV/atom (298 K).", "Measured: volume 11.78 Å³/atom (diffraction)."], "notes_on_the_results": {"notes": ["Through its 6 O, Mg shares edges with 2 Mg, and corners with 6 Cr. Through its 4 O, Cr shares corners with 6 Mg.", "Another structure of this formula, one from the Materials Project in space group C2/m, lies 14 meV per atom above the crystal.", "The relaxed crystal is itself among the listed phases, one from the Materials Project, and the Materials Project or the COD lists a sample in its space group.", "No moments survive from a start with parallel spins.", "The band gap is indirect, from Γ to the zone-boundary point k = (0, 1, 0). The least direct gap lies at Γ. Here k is in the reciprocal axes of the conventional cell."]}, "run_times": {"relaxation_and_ground_state": ["The learned potential PET-OMat, first guess at the structure, which DFT may not use (12 atoms): 8 s on 4 vCPUs (AMD EPYC).", "r²SCAN single point, 2 runs (12 atoms): 13 s (60 k-points, spin-polarised) and 13 s (288 k-points) on 4 vCPUs (Intel Xeon).", "r²SCAN relaxation (12 atoms, 60 k-points, 7 steps): 8 s on 4 vCPUs (Intel Xeon Platinum 8488C).", "r²SCAN single point with band energies, 2 runs (12 atoms, 60 k-points): 5 s (bands at 8 k-points) and 8 s (bands at 91 k-points) on 4 vCPUs.", "Together these used 3.7 vCPU-minutes."]}}